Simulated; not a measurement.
{"formula": "NbRh2Pd", "space_group": "P4/mmm", "property": "plasma frequency and Fermi velocity", "method": {"name": "r²SCAN", "program": "The DFT code and BoltzTraP2 26.3.1", "known_error": "In our tests on 28 metals, its plasma frequencies missed the measured ones by 13% in the median and were mostly too high, most of all in the magnets Fe and FeSn, at 1.7 and 2.6 times the measured."}, "notes": ["BoltzTraP2 interpolated the bands from 320 irreducible k-points. The sums over the Fermi surface are at 300 K, without spin–orbit coupling. The plasma frequency is Drude's, unscreened. All electrons are taken to have one mean free path λ, which isn't calculated. Correlations that make electrons heavier are left out."], "values": {"plasma_frequency_eV": 4.64, "rms_fermi_velocity_1e5_m_per_s": 3.76, "resistivity_times_mean_free_path_1e-16_ohm_m2": 9.84, "lowest_plasma_frequency_eV": 4.56, "highest_plasma_frequency_eV": 4.68, "resistivity_times_mean_free_path_along_best_axis_1e-16_ohm_m2": 9.49, "resistivity_times_mean_free_path_along_worst_axis_1e-16_ohm_m2": 10.6}, "structure": {"cell": {"a": 3.94, "c": 3.79}, "sites": [["Nb", "1a", 0, 0, 0], ["Rh", "2e", 0, 0.5, 0.5], ["Pd", "1c", 0.5, 0.5, 0]], "relaxed_in": "r²SCAN", "starting_structure": "a calculated one from the Alexandria database"}, "ground_state": {"method": "r²SCAN", "program": "dft", "energy_above_hull_meV_per_atom": 46, "magnetic_order": "none"}, "notes_on_the_results": {"notes": ["The plasma frequency is 4.68 eV in the ab plane and 4.56 along c, with a root mean square of 4.64. On their own k-mesh, these sums have 0.86 states per eV and atom at the Fermi level.", "The resistivity times λ is 9.49 × 10⁻¹⁶ Ω m² in the ab plane and 10.6 along c, with a harmonic mean of 9.84."]}, "run_times": {"this_property": ["r²SCAN single point with band energies, 3 runs (4 atoms, 686 k-points): from 10 s (bands at 128 k-points) to 14 s (bands at 320 k-points) on 4 vCPUs (AMD EPYC), summing to 35 s.", "BoltzTraP2, band interpolation and Boltzmann transport, 2 runs (4 atoms, 7 bands): 9 s (128 irreducible k-points) and 12 s (320 irreducible k-points) on 4 vCPUs (AMD EPYC).", "Together these used 3.7 vCPU-minutes."]}}